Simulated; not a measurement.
{"formula": "Sc3Zn9Al2", "space_group": "Immm", "property": "orbital make-up of the electronic states", "method": {"name": "r²SCAN, with Löwdin's projections of the states", "program": "our DFT code", "known_error": "In our tests on 61 crystals, our DFT code and VASP agreed within 0.05 eV on a centre and 1 point on a share nine times in ten, but another choice of orbitals often changes a share by 10 to 60% of itself, and typically moves a centre by 0.1 eV, or by 0.3 for an early metal's d and 0.7 for a metal's p."}, "notes": ["Our DFT code projects the states on free atoms' orbitals, made orthogonal by Löwdin's method, and our own script averages over energy, so counts and shares are approximate.", "A shell's centre is the mean energy of the middle 80% of its filled states, over all its element's atoms, and its marks are the means around their 10% and 90% points. Its count includes its share of the bonds, so a formally empty shell has one too.", "In our tests against measurement (in arXiv:1505.05245 and arXiv:2007.11150), r²SCAN put the d states of Zn and Cd 1.6 to 3.2 eV too high.", "Energies are from the Fermi level, and states are counted down to −17 eV. A shell may have gaps between its marks, so its centre is a mean and needn't be a level. Weight in a distant band can pull a mark far out, and the centre too.", "Densities of states are of both spins, and are converged to about 5%, except beside narrow peaks and in dips. Those at the Fermi level are averaged over about 0.1 eV, so beside a steep edge they take in its tail.", "The rest of the states lies in shells that aren't named, such as most elements' outer s, or in no orbital, as between the atoms. Most metals' empty p shells aren't projected on, so their neighbours' counts and shares take in part of that weight.", "The d shell of Sc is wide enough to take in part of the neighbours' states, so its weight in the filled states and at the Fermi level can be too high."], "structure": {"cell": {"a": 4.117, "b": 9.122, "c": 12.105}, "sites": [["Sc", "2a", 0, 0, 0], ["Sc", "4i", 0, 0, 0.2938], ["Zn", "2d", 0.5, 0, 0.5], ["Zn", "8l", 0, 0.2793, 0.1411], ["Zn", "8l", 0, 0.3676, 0.3413], ["Al", "4h", 0, 0.1875, 0.5]], "relaxed_in": "r²SCAN", "starting_structure": "a calculated one from the Alexandria database"}, "values": {"filled_shells": {"Sc 3d": {"electrons_per_atom": 2.2, "centre_eV": -1.65, "lower_mark_eV": -5.6, "upper_mark_eV": -0.2}, "Zn 3d": {"electrons_per_atom": 9.9, "centre_eV": -7.63, "lower_mark_eV": -8.1, "upper_mark_eV": -7.0}, "Al 3p": {"electrons_per_atom": 3.4, "centre_eV": -3.44, "lower_mark_eV": -7.7, "upper_mark_eV": -0.8}}, "states_at_the_fermi_level_per_eV_per_atom": 0.36, "mean_states_per_eV_per_atom_in_ranges_from_the_fermi_level": {"−1.5 to 0 eV": 0.45, "−0.3 to 0 eV": 0.4, "0 to 0.3 eV": 0.4, "0 to 1.5 eV": 0.4}, "shares_at_the_fermi_level_percent": {"Sc 3d": 56, "Al 3p": 11, "Zn 3d": 2, "the rest": 31}, "states_at_the_fermi_level_per_eV_per_atom_of_its_element": {"Sc 3d": 0.94, "Zn 3d": 0.011, "Al 3p": 0.28}}, "ground_state": {"method": "r²SCAN", "program": "our DFT code", "energy_above_hull_meV_per_atom": 10, "magnetic_order": "none"}, "notes_on_the_results": {"notes": ["Within 1.5 eV of the Fermi level the density of states, per eV and atom and averaged over about 0.1 eV, is highest (0.60) at the upper end of that range. Within 1.5 eV of the Fermi level it is lowest (0.32) at +0.80 eV."]}, "run_times": {"this_property": ["Our DFT code, r²SCAN single point with density of states (14 atoms, 10×10×10 k-mesh, 18×18×18 k-mesh for the density of states): 1.7 min on 16 vCPUs (AMD EPYC)."]}}